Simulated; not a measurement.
{"formula": "MgZnF4", "space_group": "Pnc2", "property": "phonon spectrum", "method": {"name": "harmonic phonons by finite displacements in r²SCAN", "program": "Our DFT code for the forces and phonopy 4.13 for the interpolation, with our own scripts for the force constants and sums", "known_error": "In our tests of r²SCAN on insulators without moments, the highest optical frequency at Γ, without any longitudinal shift, was typically 1.3% from the measured one (91 crystals) and the entropy at 298 K 1.2% (62), with nine in ten within about 6 and 4%, but one soft polar mode was 30% too low."}, "notes": ["The force constants are from frozen waves at 8 distinct wavevectors, on a superlattice that is at least 9 Å across.", "The LO–TO splitting is from Born charges and ε∞ found by perturbation theory in our DFT code with r²SCAN.", "The optical frequencies at Γ are without the shift of the longitudinal modes.", "On a superlattice under 10 Å across the displacements may be off by 5% or more, since it has few of the long waves on which they rest.", "The sums over the modes are given whether or not the crystal survives to each temperature, and leave out anharmonicity and thermal expansion.", "An instability between the calculated wavevectors could be missed, as could a weak one to a uniform strain.", "The Debye temperature is that of a Debye spectrum with the same mean frequency, and can lie far from the usual one, which rests on the sound waves.", "The dispersion's lines are in the reciprocal axes of the conventional cell, and run from Γ up to the wave that doubles the primitive cell. A point with * is interpolated, which is least sure for the lowest branches, and can make a real mode imaginary. At ζ = 0 the longitudinal modes have their shift for that direction. On a superlattice under 10 Å across, a low mode with * can be off by half or more, as one was in our test of HfVGe.", "Wavevectors q are in the reciprocal axes of the conventional cell.", "The remaining notes are on the crystal's structure and ground state.", "The gap of a halide in r²SCAN is typically 25 to 35% too narrow, by our tests."], "values": {"has_imaginary_modes": false, "highest_frequency_cm-1": 580, "optical_frequencies_at_gamma_cm-1": [133, 136, 147, 153, 169, 170, 200, 208, 213, 223, 231, 249, 252, 261, 266, 275, 305, 309, 321, 343, 352, 362, 373, 390, 393, 426, 431, 435, 439, 454, 456, 488, 519], "highest_longitudinal_frequency_at_gamma_cm-1": 580, "frequencies_at_zone_boundary_cm-1": {"q = (0, 1/2, 1/2)": [83, 83, 121, 121, 156, 156, 173, 173, 180, 180, 209, 209, 234, 234, 237, 237, 258, 258, 299, 299, 337, 337, 341, 341, 361, 361, 401, 401, 415, 415, 453, 453, 474, 474, 524, 524], "q = (1/2, 0, 0)": [87, 99, 102, 111, 133, 141, 147, 157, 172, 182, 195, 212, 221, 252, 255, 265, 267, 272, 278, 300, 304, 315, 330, 353, 355, 360, 397, 411, 419, 444, 448, 450, 469, 485, 514, 574], "q = (0, 0, 1/2)": [91, 91, 105, 105, 155, 155, 157, 157, 196, 196, 217, 217, 235, 235, 263, 263, 279, 279, 299, 299, 304, 304, 331, 331, 370, 370, 392, 392, 423, 423, 464, 464, 465, 465, 535, 535], "q = (1/2, 1/2, 0)": [102, 102, 110, 110, 135, 135, 152, 152, 184, 184, 204, 204, 227, 227, 261, 261, 285, 285, 301, 301, 324, 324, 343, 343, 357, 357, 391, 391, 406, 406, 451, 451, 495, 495, 512, 512], "q = (0, 1/2, 0)": [107, 107, 125, 125, 142, 142, 161, 161, 182, 182, 210, 210, 227, 227, 248, 248, 276, 276, 294, 294, 313, 313, 343, 343, 350, 350, 395, 395, 407, 407, 439, 439, 488, 488, 547, 547], "q = (1/2, 1/2, 1/2)": [107, 107, 130, 130, 136, 136, 172, 172, 177, 177, 179, 179, 220, 220, 230, 230, 288, 288, 303, 303, 320, 320, 356, 356, 372, 372, 415, 415, 428, 428, 452, 452, 476, 476, 495, 495], "q = (1/2, 0, 1/2)": [124, 124, 125, 125, 146, 146, 152, 152, 184, 184, 225, 225, 229, 229, 264, 264, 279, 279, 291, 291, 313, 313, 318, 318, 378, 378, 397, 397, 401, 401, 442, 442, 503, 503, 530, 530]}, "dispersion_cm-1": {"(ζ, 0, 0)": {"ζ = 0": [0, 0, 0, 134, 147, 147, 153, 169, 171, 200, 208, 213, 223, 231, 249, 261, 266, 275, 275, 309, 319, 321, 352, 357, 363, 373, 390, 393, 426, 431, 439, 451, 456, 488, 519, 580], "ζ = 1/4*": [50, 57, 98, 132, 143, 143, 153, 156, 166, 180, 190, 203, 229, 250, 252, 266, 270, 278, 293, 299, 303, 318, 331, 354, 357, 372, 390, 405, 419, 441, 446, 453, 457, 487, 516, 578], "ζ = 1/2": [87, 99, 102, 111, 133, 141, 147, 157, 172, 182, 195, 212, 221, 252, 255, 265, 267, 272, 278, 300, 304, 315, 330, 353, 355, 360, 397, 411, 419, 444, 448, 450, 469, 485, 514, 574]}, "(0, ζ, 0)": {"ζ = 0": [0, 0, 0, 133, 136, 147, 166, 170, 181, 200, 208, 221, 223, 239, 249, 252, 266, 267, 275, 305, 309, 336, 343, 352, 362, 373, 390, 393, 426, 435, 439, 454, 456, 488, 519, 572], "ζ = 1/4*": [62, 66, 97, 132, 138, 141, 165, 166, 183, 194, 205, 210, 224, 236, 254, 263, 266, 267, 289, 290, 311, 325, 338, 344, 362, 368, 393, 395, 417, 424, 427, 452, 466, 495, 527, 565], "ζ = 1/2": [107, 107, 125, 125, 142, 142, 161, 161, 182, 182, 210, 210, 227, 227, 248, 248, 276, 276, 294, 294, 313, 313, 343, 343, 350, 350, 395, 395, 407, 407, 439, 439, 488, 488, 547, 547]}, "(0, 0, ζ)": {"ζ = 0": [0, 0, 0, 133, 136, 151, 153, 169, 170, 208, 212, 213, 223, 231, 252, 261, 266, 275, 276, 305, 309, 321, 343, 352, 362, 390, 393, 423, 426, 431, 435, 452, 454, 488, 519, 555], "ζ = 1/4*": [47, 55, 88, 128, 136, 152, 163, 170, 179, 195, 214, 214, 220, 237, 264, 269, 270, 278, 283, 297, 308, 325, 330, 341, 368, 376, 384, 412, 427, 429, 452, 455, 459, 481, 522, 550], "ζ = 1/2": [91, 91, 105, 105, 155, 155, 157, 157, 196, 196, 217, 217, 235, 235, 263, 263, 279, 279, 299, 299, 304, 304, 331, 331, 370, 370, 392, 392, 423, 423, 464, 464, 465, 465, 535, 535]}}, "density_of_states": {"bin_width_cm-1": 40, "percent_of_modes": [0, 1, 6, 12, 10, 9, 10, 10, 10, 8, 8, 7, 5, 3, 0]}, "mean_frequency_cm-1": 292, "mean_frequency_by_element_cm-1": {"Mg": 342, "Zn": 192, "F": 304}, "debye_temperature_of_the_mean_frequency_K": 560, "widest_gap_cm-1": 0, "zero_point_energy_meV_per_atom": 54.3, "vibrational_free_energy_meV_per_atom": {"50 K": 54, "100 K": 53, "200 K": 43, "298 K": 25, "600 K": -69, "1000 K": -251}, "vibrational_entropy_J_per_K_mol_atoms": {"50 K": 1.0, "100 K": 4.7, "200 K": 13.8, "298 K": 21.5, "600 K": 37.3, "1000 K": 49.6}, "isochoric_heat_capacity_J_per_K_mol_atoms": {"50 K": 2.6, "100 K": 8.8, "200 K": 17.3, "298 K": 20.8, "600 K": 23.8, "1000 K": 24.5}, "isochoric_specific_heat_at_298_K_J_per_g_K": 0.754, "mean_on_site_force_constant_N_per_m": {"Mg": 189, "Zn": 181, "F": 120}, "rms_displacement_along_one_axis_at_298_K_Å": {"Mg": 0.081, "Zn": 0.081, "F": 0.096}, "rms_displacement_along_one_axis_at_0_K_Å": {"Mg": 0.05, "Zn": 0.042, "F": 0.06}, "rms_displacement_by_axis_at_298_K_Å": {"Mg": {"a": 0.078, "b": 0.082, "c": 0.081}, "Zn": {"a": 0.078, "b": 0.084, "c": 0.082}, "F": {"a": 0.092, "b": 0.099, "c": 0.096}}}, "structure": {"cell": {"a": 5.096, "b": 4.63, "c": 5.606}, "sites": [["Mg", "2a", 0, 0, 0], ["Zn", "2b", 0.5, 0, 0.3183], ["F", "4c", 0.1631, 0.2331, 0.2685], ["F", "4c", 0.3268, 0.7276, 0.5407]], "relaxed_in": "r²SCAN", "starting_structure": "a calculated one from the Alexandria database"}, "ground_state": {"method": "r²SCAN", "program": "our DFT code", "energy_above_hull_meV_per_atom": 6, "magnetic_order": "none"}, "repeats": [{"of": "harmonic phonons", "report": ["VASP repeated the harmonic phonons with r²SCAN, on our DFT code's structure, at all its wavevectors. The Born charges and ε∞ are our DFT code's.", "Stability of the harmonic phonons in r²SCAN: no mode is imaginary at the wavevectors that were calculated, and the interpolation finds none between them, though it can miss a weak instability to a uniform strain.", "At Γ the optical modes are at 134, 138, 148, 152, 169, 171, 202, 209, 215, 225, 233, 252, 257, 263, 269, 277, 308, 311, 327, 345, 356, 365, 377, 392, 394, 426, 432, 436, 441, 456, 457, 490 and 522 cm⁻¹. That is without the field of a longitudinal wave, with which the highest is 581 cm⁻¹. No mode elsewhere is higher.", "On the zone's boundary, where a wave doubles the cell, the lowest mode at each point is 84 cm⁻¹ at q = (0, 1/2, 1/2), 88 cm⁻¹ at q = (1/2, 0, 0), 91 cm⁻¹ at q = (0, 0, 1/2), 103 cm⁻¹ at q = (1/2, 1/2, 0), 107 cm⁻¹ at q = (1/2, 1/2, 1/2), 107 cm⁻¹ at q = (0, 1/2, 0) and 125 cm⁻¹ at q = (1/2, 0, 1/2). The softest has 69% of its kinetic energy on Zn, 21% on F and 10% on Mg. Zn moves furthest. Here q is in the reciprocal axes of the conventional cell.", "The spectrum has no gap wider than 6 cm⁻¹.", "The mean frequency is 294 cm⁻¹. By element it is 342 for Mg, 194 for Zn and 307 for F. At 298 K the root-mean-square displacement along one axis, averaged over all directions, is 0.080 Å for Mg, 0.081 Å for Zn and 0.095 Å for F. On a superlattice under 10 Å across they may be off by 5% or more, since it has few of the long waves on which they rest.", "The zero-point energy is 54.6 meV per atom, and the vibrational free energy, with it, is 26 meV per atom at 298 K, −68 at 600 K and −249 at 1000 K. At 298 K the entropy is 21.3 and the heat capacity at constant volume 20.8 J/(K·mol of atoms), which is 83% of 3R. These leave out anharmonicity and thermal expansion.", "For this check both codes moved the atoms by about 0.025 Å, and not the first run's 0.003, so our test by energy that the electrons kept their state is looser. VASP's energy at rest isn't tested, since the codes' energies can't be compared.", "VASP repeated the forces on our DFT code's structure."], "run_times": {"this_calculation": ["Our DFT code, r²SCAN single point, 20 runs (12 atoms, 96 k-points): 10 to 14 s each on 4 vCPUs (AMD EPYC), summing to 4.0 min.", "Our DFT code, r²SCAN single point, 64 runs (24 atoms, 48 k-points): 6 to 11 s each on 16 vCPUs (AMD EPYC), summing to 9.5 min.", "phonopy, phonon spectrum and thermal properties from given force constants (12 atoms): 3 s on 4 vCPUs (AMD EPYC)."]}}], "notes_on_the_results": {"notes": ["The zone's boundary is listed only where a wave doubles the cell. The softest mode there has 69% of its kinetic energy on Zn, 21% on F and 10% on Mg. Zn moves furthest.", "The spectrum has no gap wider than 6 cm⁻¹."]}, "run_times": {"this_property": ["Our DFT code, r²SCAN single point, 21 runs (12 atoms, 96 k-points): 11 to 20 s each on 4 vCPUs (AMD EPYC), summing to 4.9 min.", "Our DFT code, r²SCAN single point, 64 runs (24 atoms, 48 k-points): 7 to 12 s each on 16 vCPUs (AMD EPYC), summing to 9.5 min.", "Our DFT code, r²SCAN DFPT permittivity and Born charges with their ground state (12 atoms, 72 k-points, further k-points of its own for the field's response): 12 s on 16 vCPUs (AMD EPYC).", "phonopy, phonon spectrum and thermal properties from given force constants (12 atoms): 4 s on 4 vCPUs (AMD EPYC).", "phonopy, phonon density of states from given force constants (12 atoms): 3 s on 4 vCPUs (AMD EPYC).", "phonopy, phonon dispersion from given force constants (12 atoms): 2 s on 4 vCPUs (AMD EPYC).", "Together these used 2.9 vCPU-hours."]}}